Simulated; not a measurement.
{"series": "Knocking Hf, kicked with any ligands of its own, off hydroxylated monoclinic HfO₂(001), with 7.6 bridging OH per nm², along the normal, after a modification (OH replaced by Br)", "what_changes": "the coverage, and with it the site", "about": "These values are gathered from the members' own records, and the series may have further members that aren't given here. A pair of members is compared in the methods that have both. The methods disagree on it if two put it in opposite orders, each by more than any stated margin, and it's otherwise too close to tell if one is within that margin. Signs are counted likewise. A percentage is null where the mean size is within the margin. Agreement between methods doesn't show that they're right.", "quantities": [{"quantity": "the least kick that takes it off, in eV", "methods_and_checks": ["Molecular dynamics in r²SCAN in VASP, on few k-points, with each threshold found to within 3%. Where surfaces are compared, each has one site, chosen for its few bonds to the host, and beside a foreign atom if any is. It needn't be the easiest site. A group's atoms all get the same velocity, and the threshold for a recoil of just one of them could be quite different. A sample was searched again in other functionals. Three thresholds in r²SCAN were checked against electron-beam damage. A threshold's largest part is the energy to free an atom, which was checked by 24 elements' cohesive energies, without zero-point or spin–orbit terms. In r²SCAN those are a mean of 0.36 eV (6%) off, and the differences between elements 0.51 eV (25%), of which 94% have the right sign. The three thresholds meet the marks that were set beforehand, and those differences miss theirs, of 20%. Neither check has a surface of this sort, so it's unchecked."], "members": [{"member": "none: Hf from atom 96, with 6 bonds to O", "note": "HfO(OH)₂ leaves. Its own record lists doubts.", "r²SCAN": 12.3}, {"member": "1 in the cell, or 0.9 per nm²: HfBr from atom 97, with 6 bonds to O", "note": "HfBr(OH)₃ leaves. Its own record lists doubts.", "r²SCAN": 16.6}, {"member": "2 in the cell, or 1.9 per nm²: HfBr from atom 67, with 5 bonds to O", "note": "HfBrO(OH) leaves. Its own record lists doubts.", "r²SCAN": 18.4}]}, {"quantity": "the frozen removal energy, in eV", "methods_and_checks": ["In VASP, on few k-points. The energy to take the kicked atoms far away with every atom frozen, theirs and the slab's, as single points on the r²SCAN structure. The slab and the free atoms are each neutral, and each the lowest that a few starting spins led to. The other methods start from r²SCAN's electronic states, and only rVV10 has long-range dispersion. Nothing relaxes, so it's more than a desorption energy. It can't be measured."], "members": [{"member": "none: Hf from atom 96, with 6 bonds to O", "note": "Its own record lists doubts.", "r²SCAN": 24.68, "r²SCAN+rVV10": 25.01, "PBEsol": 24.63, "RPBE": 22.16, "HSE06": 24.86}, {"member": "1 in the cell, or 0.9 per nm²: HfBr from atom 97, with 6 bonds to O", "note": "Its own record lists doubts.", "r²SCAN": 21.83, "r²SCAN+rVV10": 22.28, "PBEsol": 21.43, "RPBE": 18.82, "HSE06": 22.15}, {"member": "2 in the cell, or 1.9 per nm²: HfBr from atom 67, with 5 bonds to O", "note": "Its own record lists doubts.", "r²SCAN": 19.89, "r²SCAN+rVV10": 20.36, "PBEsol": 19.82, "RPBE": 17.51, "HSE06": 19.78}], "agreement": {"margin": 0.1, "all methods": {"on_each_member's_sign": {"agree": 3, "disagree": 0}, "on_each_pair's_order": {"agree": 3, "disagree": 0}}, "r²SCAN+rVV10 against r²SCAN": {"on_each_member's_sign": {"agree": 3, "disagree": 0}, "on_each_pair's_order": {"agree": 3, "disagree": 0}, "mean_difference": 0.417, "mean_absolute_difference_as_percent_of_the_mean_size": 1.9, "mean_absolute_difference_in_changes_between_members_as_percent_of_their_mean_size": 2.9}, "PBEsol against r²SCAN": {"on_each_member's_sign": {"agree": 3, "disagree": 0}, "on_each_pair's_order": {"agree": 3, "disagree": 0}, "mean_difference": -0.173, "mean_absolute_difference_as_percent_of_the_mean_size": 0.8, "mean_absolute_difference_in_changes_between_members_as_percent_of_their_mean_size": 7.3}, "RPBE against r²SCAN": {"on_each_member's_sign": {"agree": 3, "disagree": 0}, "on_each_pair's_order": {"agree": 3, "disagree": 0}, "mean_difference": -2.64, "mean_absolute_difference_as_percent_of_the_mean_size": 11.9, "mean_absolute_difference_in_changes_between_members_as_percent_of_their_mean_size": 13.2}, "HSE06 against r²SCAN": {"on_each_member's_sign": {"agree": 3, "disagree": 0}, "on_each_pair's_order": {"agree": 3, "disagree": 0}, "mean_difference": 0.13, "mean_absolute_difference_as_percent_of_the_mean_size": 0.9, "mean_absolute_difference_in_changes_between_members_as_percent_of_their_mean_size": 9.0}}}]}